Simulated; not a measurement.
{"formula": "Cs4AuHCl2", "space_group": "P2/m", "property": "refractive index and optical absorption", "method": {"name": "r²SCAN+rVV10 by independent particles, moved to HSE06's gap, without excitons, local fields, phonons or spin–orbit coupling", "program": "dft", "known_error": "In our tests on 54 crystals with direct gaps over 1.2 eV, it missed the refractive index measured below the gap by 3% on average, while Abbe numbers were about a quarter too high, and absorption near the edge was often only half the measured."}, "notes": ["If p, d or f levels of Au form a band edge, spin–orbit coupling mixes them, which can brighten a weak or forbidden transition, though not one that parity forbids, and can shrink the spread between polarisations.", "The onsets share the error of HSE06's gap. In our tests on 150 semiconductors to which it gave 1 to 4 eV, HSE06 missed the measured gap by 0.3 eV on average, and was up to about 1 eV too narrow in ionic ones.", "Coordinates of k are in the reciprocal axes of the conventional cell.", "The remaining notes are on the crystal's structure and ground state.", "In our tests on compounds of Rh, Ir, Pd, Pt or Au with oxygen or a halogen, the gap in r²SCAN+rVV10 was typically 30 to 50% narrower than HSE06's, which may itself be too wide."], "caution": "Some of these results are doubtful; see the notes after them.", "structure": {"cell": {"a": 8.451, "b": 4.844, "c": 8.431, "beta": 109.24}, "sites": [["Cs", "2m", 0.2417, 0, 0.7354], ["Cs", "2n", 0.2504, 0.5, 0.2636], ["Au", "1a", 0, 0, 0], ["H", "1f", 0, 0.5, 0.5], ["Cl", "1e", 0.5, 0.5, 0], ["Cl", "1g", 0.5, 0, 0.5]], "relaxed_in": "r²SCAN+rVV10", "starting_structure": "a calculated one from the Alexandria database"}, "values": {"refractive_index_at_long_wavelengths": 1.73, "electronic_permittivity": 3.0, "refractive_index_at_589_nm": 1.79, "refractive_index_at_589_nm_by_polarisation": {"nearly perpendicular to the bc plane": 1.78, "along b": 1.79, "at 9° from c": 1.79}, "birefringence_at_long_wavelengths": 0.006, "birefringence_at_589_nm": 0.01, "abbe_number": 18, "onset_of_direct_absorption_at_1_per_μm_eV": 3.58, "onset_above_band_gap_eV": 0.23, "onset_of_direct_absorption_at_10_per_μm_eV": 4.44, "direct_absorption_at_589_nm_per_μm": 0, "efficiency_of_an_ideal_solar_cell_0.5_μm_thick_by_direct_absorption_percent": 0.9}, "ground_state": {"method": "r²SCAN+rVV10", "program": "dft", "energy_above_hull_meV_per_atom": 68, "magnetic_order": "none"}, "notes_on_the_results": {"notes": ["Every transition is moved up by 0.66 eV, which makes the least direct gap 3.42 eV, as in HSE06. The band gap in HSE06 is 3.35 eV, and without phonons nothing is absorbed between the two.", "The transition across r²SCAN+rVV10's least direct gap, at the zone-boundary point k = (0.5, 0, 0), is weak: its Kane energy 2|p|²/m is 0.13 eV, as a mean over polarisations. The first transition at that point whose mean Kane energy is 1 eV or more lies 0.98 eV higher.", "Some polarisation reaches 1 per μm at 3.48 eV, and at 3.87 eV all of them do, a spread of 0.39 eV. The first polarisation lies at 34° from a and the last along b, 90° apart.", "Up to 10 eV, the mean ε₂, smoothed by 0.1 eV, has peaks of 3.9 at 5.1 eV, 2.5 at 6.1 eV, 1.8 at 7.4 eV and 1.9 at 9.2 eV.", "Spin–orbit coupling, which is left out, narrows the least direct gap by 0.07 eV, and may move the onsets by as much."]}, "run_times": {"this_property": ["HSE06 single point with band energies (8 atoms, 45 k-points, bands at 9 k-points): 10 s on 16 vCPUs (AMD EPYC).", "r²SCAN+rVV10 single point with independent-particle optics (8 atoms, 54 k-points, 90 bands, k·p interpolation between the k-points): 47 s on 4 vCPUs (Intel Xeon).", "r²SCAN+rVV10 single point with independent-particle optics (8 atoms, 54 k-points, 1 k-point for the optics, 22 empty bands): 39 s on 4 vCPUs (Intel Xeon).", "Together these used 8.4 vCPU-minutes."]}}